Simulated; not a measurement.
{"formula": "GeAsS", "space_group": "Pnna", "property": "point defect", "of": {"defect": "Ge vacancy", "site": ["Ge", "4c", 0.25, 0, 0.2373]}, "method": {"name": "HSE06 supercell at one k-point, with the atoms held where r²SCAN+rVV10 left them after a search in PBEsol, and corrected for its size", "program": "VASP 6.6.1, with our DFT code for the band gap and the permittivities, and pydefect 0.10.1 for the correction", "known_error": "This sort of defect wasn't checked systematically, but donors' levels deeper than 0.1 eV were 0.3 eV from measured ones on average, and anion vacancies' 0.5 eV."}, "notes": ["Charges from +2 to −2 were calculated, in a supercell of 48 atoms whose images lie 10.0 Å apart. There, at one mean-value k-point, away from Γ, VASP relaxed 17 defect structures with PBEsol, and then, with r²SCAN+rVV10, the best at each charge that the defect held. A relaxation stops, often at its first step in the second functional, once it is predicted to gain under 4 meV more in the first or 8 meV in the second, and that gain is counted. One that runs out of steps may have up to 50 meV left. The size correction (after Kumagai and Oba) uses a static permittivity of 6.8 to 12.2 by axis. Of two sites it is on the one that is lowest at a charge of 0, by 0.30 eV in PBEsol. Its other charges were started only there, and on another site its levels may differ.", "The remaining notes are on the crystal's structure and ground state.", "The gap in r²SCAN+rVV10 is typically 20 to 30% too narrow, by our tests."], "caution": "Some of these results are doubtful; see the notes after them.", "values": {"host_band_gap_eV": 2.59, "stable_charges": [2, 0, -1, -2], "further_charges_may_be_stable": true, "transition_levels": [{"charges": "+2/0", "above_valence_band_eV": 0.54, "below_conduction_band_eV": 2.04}, {"charges": "0/-1", "above_valence_band_eV": 0.98, "below_conduction_band_eV": 1.61}, {"charges": "-1/-2", "above_valence_band_eV": 1.95, "below_conduction_band_eV": 0.64}]}, "structure": {"cell": {"a": 4.981, "b": 10.004, "c": 11.635}, "sites": [["Ge", "4c", 0.25, 0, 0.2373], ["Ge", "4d", 0.6909, 0.25, 0.25], ["As", "8e", 0.0814, 0.5897, 0.8751], ["S", "8e", 0.0743, 0.651, 0.3811]], "relaxed_in": "r²SCAN+rVV10", "starting_structure": "a guess, made by putting other elements into another crystal's structure, and relaxing or resizing it with learned potentials"}, "ground_state": {"method": "r²SCAN+rVV10", "program": "our DFT code", "energy_above_hull_meV_per_atom": 0, "magnetic_order": "none"}, "notes_on_the_results": {"notes": ["VASP then ran HSE06 on five of the defect's structures and on the perfect cell, with the atoms held. Those are the states that were stable in r²SCAN or might become so, and the hybrid hasn't tested any other charge. The valence-band top is the perfect cell's highest level, moved by r²SCAN's step from its k-point to the true top, and the gap of 2.6 eV is HSE06's by our DFT code.", "As the Fermi level rises through the gap, the defect's charge goes from +2 to 0, then −1, then −2. (+2/0) lies 0.54 eV above the valence-band top and 2.04 eV below the conduction-band bottom. It takes more than one electron at once, but there the charge +1 lies 0.03 eV higher, so near that a negative U isn't shown. (0/−1) lies 0.98 eV above the valence-band top and 1.61 eV below the conduction-band bottom. (−1/−2) lies 1.95 eV above the valence-band top and 0.64 eV below the conduction-band bottom.", "Counting from the valence-band top, the study from r²SCAN+rVV10's energies, in the same gap, has (+2/0) at 0.49 eV; (0/−1) at 0.78 eV; (−1/−2) at 1.83 eV.", "At a charge of 0, one S atom nearby moves 1.0 Å, and then has 1 Ge at 2.30 Å and 1 As at 2.36 Å, while one other S atom moves 0.8 Å. At a charge of −1, with one unpaired electron and 49% of the atoms' spin on one As, one As atom nearby moves 2.3 Å, into the empty site, and then has 2 S at 2.26 Å and 1 As at 2.57 Å. At a charge of −2, one As atom nearby moves 2.1 Å, into the empty site, and then has 2 S at 2.27 to 2.31 Å and 1 As at 2.65 Å. At a charge of +2, one S atom nearby moves 1.5 Å towards the site, and then has 1 S at 2.03 Å and 1 As at 2.38 Å, while one other S atom moves 1.5 Å towards the site.", "At a charge of −1 and −2 it has in effect become As on Ge's site beside a vacancy of As. No barrier to that change was calculated, so a plain vacancy may persist, with other levels. Only the nearest neighbours are listed, so longer bonds may be left out.", "The study in r²SCAN has these doubts, which the hybrid hasn't tested. Two or more of the vacancy's holes can bond the anions around it in many ways, and the search began from few of those. In our tests on cations' vacancies a wider one lowered some states by over 1 eV, and changed the stable charges of 25 of 38, mostly by adding a positive one low in the gap. So at the charges that hold that many holes the energy may be too high, and a stable charge or a level may be missing or wrong.", "HSE06 often makes so wide a gap too narrow, by a few tenths of an eV or, in the widest, by over 2 eV, so levels may lie further from one edge or both than is given, and one just inside the true gap may be missed."]}, "run_times": {"this_property": ["Our DFT code, r²SCAN single point (24 atoms, 16 k-points): 14 s on 4 vCPUs (AMD EPYC).", "Our DFT code, r²SCAN single point (24 atoms, 72 k-points): 11 s on 16 vCPUs (AMD EPYC).", "Our DFT code, r²SCAN single point with band energies, 3 runs (24 atoms, 16 k-points): from 9 s (bands at 20 k-points) to 19 s (bands at 53 k-points) on 16 vCPUs (AMD EPYC), summing to 42 s.", "Our DFT code, r²SCAN single point with band energies, 2 runs (24 atoms): 21 s (16 k-points, bands at 10 k-points) and 26 s (32 k-points, bands at 4 k-points) on 4 vCPUs (AMD EPYC).", "Our DFT code, HSE06 single point with band energies (24 atoms, 20 k-points, bands at 5 k-points): 3.6 min on 32 vCPUs (AMD EPYC).", "Our DFT code, r²SCAN DFPT Γ-point phonons, permittivity and Born charges with their ground state (24 atoms, 36 k-points, further k-points of its own for the field's response): 3.0 min on 16 vCPUs (AMD EPYC).", "pydefect, finite-size charge corrections, 21 runs: 2 to 3 s each on 4 vCPUs, summing to 44 s.", "Its runs, timed or not, include those on the perfect crystal, and the semilocal search for the defect's structures."]}}